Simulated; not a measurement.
{"material": "amorphous SiO₂/largely crystalline HfO₂ with an oxide layer of 50% Li and 50% Ti", "family": "dipole layers between amorphous silica and largely crystalline hafnia", "design": {"dopant": "Li", "codopant": "Ti", "share": 50}, "added_cations_1e14_per_cm2": {"Li": 3.63, "Ti": 3.63}, "method": "Learned potentials made this structure. NEP89 quenched the two films, and PET-MAD relaxed them, and then, with every mass set to 25 u, melted the middle of the stack at 5000 K, held it at 3200 K for 4.5 ps, cooled it to 1400 K in 9 ps and then to 100 K, and relaxed it. r²SCAN at 500 eV (PAW, Γ point, dipole correction) then relaxed it for up to 12 steps, towards 0.12 eV/Å. Atoms tagged 0 stayed where the potentials put them, and those tagged 2 moved as one body. The undoped stacks' and crystalline oxides' values were calculated beforehand in the DFT code, with the same PAW files. A threshold shift is the vacuum step of a blank, which is the same stack with a layer of HfO₂, less this stack's.", "check_against_measurements": "This method missed its check: for six elements, differences between mean shifts were 0.32 V off, where 0.25 was allowed and predicting no change gives 0.44. That supports a large change's direction, and not its size. The other quantities are unchecked. No measured shift was compared for Li. Measured with Ti alone, in other stacks: about +0.25 V for 1 nm of its oxide (Maeng et al., Applied Physics Letters 96, 082905, 2010).", "limits": "There is no silicon channel, gate metal or fixed charge, and the layer was put at the interface by hand. The potentials have no explicit long-range electrostatics. PET-MAD's energies favour large dipoles more than r²SCAN's do, so it probably exaggerates differences between layers. The slab's free faces can set its gap. The melt's height is fixed by an assumed volume for each oxide, which the added thickness mostly repeats.", "note": "This is one small glass. Its step scatters from glass to glass by 0.6 to 1.2 V, depending on the layer, so only the mean of many is a prediction. A state's shares are as the DFT code divides it among the atoms, and another division would give other shares.", "zero_of_the_shifts": "The blank only adds HfO₂ to HfO₂, which should shift nothing, yet its vacuum step lies 0.26 ± 0.05 V from that of the stack with no layer, for an unknown cause. So the zero of these shifts is unsure by about that much, and those from the blank were mostly more negative than the measured ones.", "threshold_shift_of_all_cells_V": {"mean": -0.652, "standard_error": 0.075, "cells": 128, "mean_from_the_stack_with_no_layer": -0.387}, "r2SCAN": {"vacuum_step_hafnia_less_silica_eV": -0.537, "slab_gap_eV": 3.173, "highest_filled_state_shares": {"Si": 0.0, "O": 0.95, "Hf": 0.05, "Ti": 0.0, "Li": 0.0}, "lowest_empty_state_shares": {"Si": 0.01, "O": 0.23, "Hf": 0.02, "Ti": 0.73, "Li": 0.0}, "threshold_shift_V": -1.865, "largest_force_left_eV_per_angstrom": 1.139, "dopants": {"Li": {"effective_coordination_number": 3.6, "oxygen_bond_angstrom": 1.989, "share_of_its_oxygens_on_Si": 0.54, "share_of_its_oxygens_on_Hf": 0.54}, "Ti": {"effective_coordination_number": 4.18, "oxygen_bond_angstrom": 1.859, "share_of_its_oxygens_on_Si": 0.56, "share_of_its_oxygens_on_Hf": 0.38}}, "Si_O_Si_bridges": 44, "oxygens_on_one_Si": 10, "O_O_bonds": 0}, "structure_from_the_learned_potentials": {"cell_angstrom": [10.5, 10.5, 28.0], "elements": "Si O O O O O Si Si Si O O Si O O O O Si O Si O O Si Si O O O Si O O Si O O Si Si O Si O Si O O Si Si Si O O O O O Si O O O O O O O O O Si O O O Si O Si O Si O O O Si O Hf Hf Hf O O O O O O O O O O O O Hf Hf Hf O O Hf Hf Hf O Hf Hf O Hf Hf O O O O O Hf O O O Hf Hf O Hf O O O Hf O Hf O O O O O O O O Hf O O O O O O Hf Hf Hf O Hf O O O O O Ti O O Li Ti Li O Li Ti Ti O O O O O Li O", "tags": "111000101110100101011000000101000111100011001001010100101011011010010101222211222112211111121122212121211122111121112212211112222212212122211122111111111111111111", "positions_angstrom": [[8.54, 6.092, 11.306], [8.916, 5.488, 9.83], [4.988, 9.415, 10.04], [1.648, 9.165, 5.547], [3.771, 7.743, 5.169], [7.476, 1.032, 5.81], [1.123, 2.425, 13.141], [8.667, 5.42, 8.224], [6.271, 3.872, 15.518], [1.244, 0.902, 12.578], [6.007, 4.108, 10.568], [5.131, 8.196, 5.956], [2.985, 5.277, 11.548], [7.151, 5.95, 8.104], [3.136, 3.356, 7.113], [6.37, 9.626, 12.394], [9.757, 3.975, 6.201], [5.479, 5.314, 12.784], [4.71, 3.02, 7.085], [0.864, 2.117, 17.26], [1.26, 3.34, 11.789], [0.182, 9.459, 6.163], [2.316, 7.725, 5.866], [6.136, 0.165, 7.833], [9.752, 8.157, 5.826], [8.655, 4.036, 7.39], [6.038, 0.501, 6.273], [2.662, 9.882, 10.882], [9.465, 2.635, 5.396], [2.466, 3.896, 10.884], [4.958, 1.707, 6.147], [1.26, 6.576, 5.446], [10.224, 6.617, 6.011], [3.786, 8.724, 10.879], [6.213, 8.566, 15.62], [5.201, 2.708, 10.216], [9.864, 8.208, 14.43], [5.891, 5.716, 7.115], [1.317, 1.88, 8.414], [0.708, 3.971, 6.918], [6.112, 10.418, 9.446], [6.466, 4.15, 12.194], [0.189, 0.71, 8.573], [9.818, 6.382, 7.583], [7.347, 7.272, 11.103], [0.458, 9.828, 7.739], [9.933, 0.17, 5.448], [5.94, 1.267, 10.341], [9.016, 1.282, 6.164], [0.801, 8.878, 12.202], [6.062, 6.858, 5.941], [0.249, 0.271, 10.157], [9.345, 1.273, 7.784], [4.539, 5.926, 8.006], [3.517, 7.464, 9.849], [2.402, 7.455, 7.476], [9.75, 6.76, 12.112], [9.585, 5.311, 5.273], [1.177, 10.26, 11.436], [3.698, 2.811, 10.837], [4.741, 8.423, 7.527], [7.476, 9.678, 9.941], [9.953, 8.231, 12.854], [5.104, 2.772, 8.629], [7.458, 8.942, 11.406], [5.697, 9.625, 5.45], [1.774, 3.389, 7.983], [1.962, 4.22, 9.36], [5.662, 4.224, 6.515], [3.135, 5.602, 14.448], [3.788, 7.325, 8.283], [7.934, 4.844, 12.137], [4.405, 4.562, 22.391], [7.905, 9.814, 22.409], [6.154, 1.897, 21.294], [7.905, 0.782, 21.016], [2.52, 7.385, 19.239], [6.227, 3.019, 16.903], [6.156, 8.52, 22.778], [4.406, 3.308, 20.806], [7.908, 8.563, 20.823], [8.024, 7.186, 17.234], [4.271, 10.413, 17.062], [6.152, 5.709, 22.823], [6.151, 0.463, 22.83], [3.483, 2.647, 16.838], [6.112, 2.231, 19.216], [2.664, 6.161, 17.675], [4.506, 9.015, 18.706], [6.0, 6.442, 17.303], [6.176, 7.544, 19.148], [4.405, 0.781, 21.009], [9.836, 6.09, 17.35], [0.943, 3.536, 18.683], [4.404, 9.816, 22.406], [0.904, 0.782, 21.009], [0.904, 4.563, 22.396], [7.721, 3.306, 18.578], [4.407, 8.561, 20.822], [6.242, 10.373, 16.212], [7.903, 4.561, 22.394], [9.535, 2.076, 19.173], [2.654, 0.466, 22.827], [8.715, 2.451, 16.802], [6.303, 9.91, 18.367], [4.219, 5.024, 16.966], [2.656, 7.151, 21.303], [9.651, 3.27, 22.769], [9.707, 9.899, 19.039], [0.916, 10.114, 17.032], [4.517, 3.501, 18.511], [0.92, 8.753, 18.744], [9.658, 8.522, 22.779], [7.982, 8.732, 18.659], [9.512, 4.576, 18.605], [2.638, 9.921, 18.973], [7.905, 6.037, 21.011], [9.654, 1.9, 21.298], [4.917, 3.476, 14.692], [9.656, 7.153, 21.304], [2.656, 5.71, 22.824], [2.701, 2.105, 19.159], [7.502, 0.664, 14.649], [9.759, 7.357, 19.126], [2.763, 4.637, 19.023], [2.656, 3.27, 22.761], [0.9, 3.309, 20.812], [9.656, 0.465, 22.831], [2.655, 1.899, 21.292], [7.904, 3.31, 20.809], [4.256, 7.549, 17.341], [9.654, 5.71, 22.824], [0.906, 6.034, 21.01], [0.964, 7.431, 17.114], [0.905, 8.56, 20.822], [9.751, 0.798, 17.56], [0.905, 9.816, 22.405], [6.155, 7.152, 21.302], [6.153, 3.268, 22.763], [2.566, 0.882, 17.526], [6.292, 4.858, 18.616], [10.225, 2.636, 13.908], [4.406, 6.035, 21.005], [2.655, 8.522, 22.776], [1.139, 4.904, 17.14], [3.328, 3.81, 15.349], [6.224, 2.595, 12.506], [8.309, 9.98, 16.907], [5.995, 5.982, 9.955], [9.135, 3.347, 15.208], [0.626, 8.695, 15.671], [2.282, 2.831, 14.212], [8.18, 8.342, 15.472], [3.848, 6.096, 12.895], [6.347, 0.844, 13.369], [5.039, 0.352, 14.419], [7.48, 3.428, 14.526], [6.488, 5.45, 15.682], [4.032, 7.964, 12.32], [9.391, 5.019, 15.695], [5.24, 8.905, 13.881], [8.842, 9.194, 12.152]]}, "structure_after_r2SCAN": {"cell_angstrom": [10.5, 10.5, 28.0], "elements": "Si O O O O O Si Si Si O O Si O O O O Si O Si O O Si Si O O O Si O O Si O O Si Si O Si O Si O O Si Si Si O O O O O Si O O O O O O O O O Si O O O Si O Si O Si O O O Si O Hf Hf Hf O O O O O O O O O O O O Hf Hf Hf O O Hf Hf Hf O Hf Hf O Hf Hf O O O O O Hf O O O Hf Hf O Hf O O O Hf O Hf O O O O O O O O Hf O O O O O O Hf Hf Hf O Hf O O O O O Ti O O Li Ti Li O Li Ti Ti O O O O O Li O", "tags": "111000101110100101011000000101000111100011001001010100101011011010010101222211222112211111121122212121211122111121112212211112222212212122211122111111111111111111", "positions_angstrom": [[8.663, 6.061, 11.202], [9.063, 5.427, 9.777], [4.888, 9.513, 9.961], [1.648, 9.165, 5.547], [3.771, 7.743, 5.169], [7.476, 1.032, 5.81], [0.778, 2.626, 12.837], [8.667, 5.42, 8.224], [5.605, 4.702, 14.873], [1.104, 1.044, 12.546], [6.232, 4.209, 10.368], [5.131, 8.196, 5.956], [2.776, 5.36, 11.571], [7.151, 5.95, 8.104], [3.136, 3.356, 7.113], [6.359, 9.523, 12.206], [9.757, 3.975, 6.201], [5.506, 5.722, 12.177], [4.71, 3.02, 7.085], [0.65, 2.785, 16.569], [1.078, 3.364, 11.432], [0.182, 9.459, 6.163], [2.316, 7.725, 5.866], [6.136, 0.165, 7.833], [9.752, 8.157, 5.826], [8.655, 4.036, 7.39], [6.038, 0.501, 6.273], [2.578, 9.973, 10.842], [9.465, 2.635, 5.396], [2.394, 4.014, 10.753], [4.958, 1.707, 6.147], [1.26, 6.576, 5.446], [10.224, 6.617, 6.011], [3.704, 8.812, 10.804], [6.06, 9.094, 15.248], [5.264, 2.842, 10.271], [9.752, 8.168, 14.345], [5.891, 5.716, 7.115], [1.317, 1.88, 8.414], [0.708, 3.971, 6.918], [6.096, 10.428, 9.416], [6.457, 4.336, 12.114], [0.189, 0.71, 8.573], [9.818, 6.382, 7.583], [7.493, 7.235, 10.951], [0.458, 9.828, 7.739], [9.933, 0.17, 5.448], [5.979, 1.258, 10.368], [9.016, 1.282, 6.164], [0.809, 9.005, 12.324], [6.062, 6.858, 5.941], [0.169, 0.279, 10.156], [9.345, 1.273, 7.784], [4.539, 5.926, 8.006], [3.464, 7.514, 9.831], [2.402, 7.455, 7.476], [9.892, 6.752, 11.986], [9.585, 5.311, 5.273], [1.117, 10.356, 11.44], [3.644, 2.996, 10.663], [4.741, 8.423, 7.527], [7.456, 9.632, 9.83], [9.96, 8.193, 12.755], [5.104, 2.772, 8.629], [7.49, 8.871, 11.273], [5.697, 9.625, 5.45], [1.774, 3.389, 7.983], [1.925, 4.382, 9.239], [5.662, 4.224, 6.515], [2.658, 6.407, 14.264], [3.788, 7.325, 8.283], [8.064, 4.832, 12.045], [4.23, 5.322, 21.658], [7.73, 10.574, 21.676], [5.98, 2.658, 20.561], [7.73, 1.542, 20.284], [2.37, 8.145, 18.517], [5.821, 3.783, 16.178], [5.982, 9.28, 22.046], [4.231, 4.069, 20.073], [7.734, 9.324, 20.091], [7.907, 7.78, 16.512], [4.119, 11.184, 16.392], [5.978, 6.469, 22.091], [5.977, 1.223, 22.097], [3.243, 3.413, 16.249], [5.96, 2.988, 18.485], [2.524, 6.906, 16.948], [4.318, 9.763, 18.016], [5.811, 7.241, 16.556], [6.002, 8.293, 18.404], [4.23, 1.542, 20.276], [9.686, 6.812, 16.284], [0.743, 4.265, 17.936], [4.23, 10.576, 21.673], [0.73, 1.543, 20.277], [0.73, 5.323, 21.664], [7.531, 4.087, 17.856], [4.232, 9.321, 20.09], [6.06, 10.997, 15.591], [7.728, 5.322, 21.662], [9.36, 2.862, 18.421], [2.48, 1.226, 22.094], [8.342, 3.054, 16.027], [6.159, 10.661, 17.702], [4.15, 5.783, 16.451], [2.482, 7.912, 20.57], [9.476, 4.03, 22.037], [9.516, 10.655, 18.333], [0.721, 10.782, 16.309], [4.347, 4.245, 17.856], [0.725, 9.441, 18.029], [9.483, 9.282, 22.047], [7.85, 9.393, 17.941], [9.442, 5.337, 17.636], [2.447, 10.661, 18.268], [7.731, 6.797, 20.278], [9.479, 2.66, 20.565], [4.198, 4.581, 14.027], [9.482, 7.913, 20.572], [2.482, 6.47, 22.091], [2.505, 2.836, 18.458], [7.205, 1.227, 13.938], [9.592, 8.108, 18.351], [2.473, 5.399, 18.313], [2.481, 4.03, 22.029], [0.725, 4.07, 20.08], [9.481, 1.225, 22.098], [2.48, 2.659, 20.56], [7.73, 4.07, 20.076], [4.033, 8.323, 16.626], [9.48, 6.47, 22.092], [0.732, 6.795, 20.277], [0.852, 8.066, 16.432], [0.73, 9.32, 20.09], [9.548, 1.507, 16.852], [0.73, 10.577, 21.672], [5.981, 7.912, 20.57], [5.979, 4.028, 22.03], [2.362, 1.585, 16.841], [6.252, 5.619, 17.899], [9.756, 2.797, 13.366], [4.231, 6.795, 20.273], [2.48, 9.282, 22.044], [1.178, 5.449, 16.137], [2.538, 4.565, 14.982], [5.752, 2.818, 12.088], [8.157, 10.599, 16.169], [5.964, 6.048, 10.088], [8.576, 3.818, 14.362], [0.667, 9.326, 15.026], [1.747, 3.28, 13.956], [8.008, 8.981, 14.932], [3.788, 6.233, 12.774], [6.059, 0.947, 12.647], [4.786, 0.548, 13.758], [6.713, 4.04, 13.804], [6.153, 6.228, 14.89], [3.926, 8.09, 12.248], [9.131, 5.393, 14.854], [5.056, 9.071, 13.591], [8.849, 9.154, 12.068]]}, "run_times": ["melt and quench of 2 cells with the learned potential PET-MAD, 64 runs (162 atoms): 2,114 to 5,623 s each on 4 vCPUs (AMD EPYC, Intel Xeon).", "r²SCAN relaxation, 128 runs (162 atoms): 72 to 1,006 s each on 16 vCPUs (AMD EPYC, Intel Xeon).", "HSE06 single point, 4 runs (162 atoms): 407 to 1,090 s each on 16 vCPUs (AMD EPYC, Intel Xeon)."]}